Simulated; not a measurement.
{"formula": "ZnH4C4O4", "space_group": "C2", "property": "infrared spectrum", "method": {"name": "r²SCAN, from the harmonic vibrations at Γ and the Born charges", "program": "dft", "known_error": "In our tests of r²SCAN on 200 measured infrared and Raman lines of 41 crystals, half of the frequencies were within 1.6% and nine in ten within 7%, soft ones worst, but no intensity was compared with a measurement."}, "notes": ["By symmetry, the optical modes are 18A + 18B, seen in both Raman and infrared spectra.", "Only a few kinds of bond are examined in naming a mode's motion, so it may also stretch others.", "The lines are at their harmonic, transverse frequencies. Stability away from Γ wasn't calculated. Intensities are areas, averaged over directions and for a mole of the formula as it's written. A relative one has the largest as 100. Brackets give the direction of the field that is absorbed. Only the main shares of the kinetic energy are given.", "Harmonic stretches of bonds to H lie several per cent above the real ones.", "The remaining notes are on the crystal's structure and ground state.", "The gap in r²SCAN is typically 20 to 30% too narrow, by our tests."], "structure": {"cell": {"a": 7.554, "b": 6.092, "c": 6.262, "beta": 108.68}, "sites": [["Zn", "2a", 0, 0, 0], ["H", "4c", 0.1202, 0.3458, 0.683], ["H", "4c", 0.2057, 0.5069, 0.5085], ["C", "4c", 0.0963, 0.4992, 0.5873], ["C", "4c", 0.1301, 0.681, 0.759], ["O", "4c", 0.0042, 0.808, 0.2503], ["O", "4c", 0.2116, 0.2015, 0.0916]], "relaxed_in": "r²SCAN", "starting_structure": "a measured one from the Crystallography Open Database"}, "values": {"infrared_active_lines": 36, "strongest_line_cm-1": 1548, "its_intensity_km_per_mol": 1694, "total_intensity_km_per_mol": 4310, "highest_polar_longitudinal_frequency_cm-1": 3106, "lines": [{"frequency_cm-1": 84, "symmetry": "B (⊥ b)", "relative_intensity": 0, "raman_active": true, "kinetic_energy": "O 84%", "motion": "turns C₄H₄O₄ groups"}, {"frequency_cm-1": 126, "symmetry": "A (∥ b)", "relative_intensity": 0, "raman_active": true, "kinetic_energy": "O 83%", "motion": "turns C₄H₄O₄ groups"}, {"frequency_cm-1": 134, "symmetry": "B (⊥ b)", "relative_intensity": 0, "raman_active": true, "kinetic_energy": "C 46%, Zn 19%, H 19%", "motion": "turns C₄H₄O₄ groups"}, {"frequency_cm-1": 146, "symmetry": "B (⊥ b)", "relative_intensity": 3, "raman_active": true, "kinetic_energy": "O 73%", "motion": "bends C₄H₄O₄ groups"}, {"frequency_cm-1": 150, "symmetry": "A (∥ b)", "relative_intensity": 0, "raman_active": true, "kinetic_energy": "O 66%, Zn 19%", "motion": "bends C₄H₄O₄ groups"}, {"frequency_cm-1": 220, "symmetry": "B (⊥ b)", "relative_intensity": 1, "raman_active": true, "kinetic_energy": "Zn 47%, C 28%, O 17%"}, {"frequency_cm-1": 232, "symmetry": "A (∥ b)", "relative_intensity": 0, "raman_active": true, "kinetic_energy": "C 37%, H 31%, O 30%", "motion": "bends C₄H₄O₄ groups"}, {"frequency_cm-1": 294, "symmetry": "B (⊥ b)", "relative_intensity": 9, "raman_active": true, "kinetic_energy": "O 45%, Zn 33%, C 19%"}, {"frequency_cm-1": 302, "symmetry": "A (∥ b)", "relative_intensity": 6, "raman_active": true, "kinetic_energy": "O 42%, Zn 37%, C 16%"}, {"frequency_cm-1": 356, "symmetry": "A (∥ b)", "relative_intensity": 0, "raman_active": true, "kinetic_energy": "O 57%, C 27%, H 16%", "motion": "bends C₄H₄O₄ groups"}, {"frequency_cm-1": 429, "symmetry": "B (⊥ b)", "relative_intensity": 4, "raman_active": true, "kinetic_energy": "O 50%, C 20%, H 20%", "motion": "bends C₄H₄O₄ groups"}, {"frequency_cm-1": 468, "symmetry": "A (∥ b)", "relative_intensity": 0, "raman_active": true, "kinetic_energy": "O 77%, C 19%", "motion": "bends C₄H₄O₄ groups"}, {"frequency_cm-1": 543, "symmetry": "B (⊥ b)", "relative_intensity": 2, "raman_active": true, "kinetic_energy": "C 39%, H 37%, O 23%", "motion": "bends C₄H₄O₄ groups"}, {"frequency_cm-1": 574, "symmetry": "A (∥ b)", "relative_intensity": 1, "raman_active": true, "kinetic_energy": "C 47%, H 32%, O 20%", "motion": "bends C₄H₄O₄ groups"}, {"frequency_cm-1": 616, "symmetry": "B (⊥ b)", "relative_intensity": 3, "raman_active": true, "kinetic_energy": "O 44%, C 42%", "motion": "bends C₄H₄O₄ groups"}, {"frequency_cm-1": 717, "symmetry": "A (∥ b)", "relative_intensity": 3, "raman_active": true, "kinetic_energy": "O 54%, C 38%", "motion": "bends C₄H₄O₄ groups"}, {"frequency_cm-1": 721, "symmetry": "B (⊥ b)", "relative_intensity": 1, "raman_active": true, "kinetic_energy": "O 43%, C 41%, H 15%", "motion": "bends C₄H₄O₄ groups"}, {"frequency_cm-1": 904, "symmetry": "A (∥ b)", "relative_intensity": 3, "raman_active": true, "kinetic_energy": "C 43%, O 41%, H 16%", "motion": "bends C₄H₄O₄ groups"}, {"frequency_cm-1": 904, "symmetry": "B (⊥ b)", "relative_intensity": 3, "raman_active": true, "kinetic_energy": "C 47%, O 32%, H 21%", "motion": "bends C₄H₄O₄ groups"}, {"frequency_cm-1": 975, "symmetry": "B (⊥ b)", "relative_intensity": 1, "raman_active": true, "kinetic_energy": "C 48%, O 34%, H 19%"}, {"frequency_cm-1": 1001, "symmetry": "A (∥ b)", "relative_intensity": 0, "raman_active": true, "kinetic_energy": "C 47%, H 30%, O 23%", "motion": "bends C₄H₄O₄ groups"}, {"frequency_cm-1": 1081, "symmetry": "A (∥ b)", "relative_intensity": 0, "raman_active": true, "kinetic_energy": "C 57%, H 40%"}, {"frequency_cm-1": 1218, "symmetry": "B (⊥ b)", "relative_intensity": 2, "raman_active": true, "kinetic_energy": "H 83%, C 15%", "motion": "bends C₄H₄O₄ groups"}, {"frequency_cm-1": 1260, "symmetry": "A (∥ b)", "relative_intensity": 0, "raman_active": true, "kinetic_energy": "H 72%, C 25%", "motion": "bends C₄H₄O₄ groups"}, {"frequency_cm-1": 1330, "symmetry": "B (⊥ b)", "relative_intensity": 10, "raman_active": true, "kinetic_energy": "H 57%, C 29%", "motion": "bends C₄H₄O₄ groups"}, {"frequency_cm-1": 1361, "symmetry": "A (∥ b)", "relative_intensity": 0, "raman_active": true, "kinetic_energy": "H 63%, C 30%", "motion": "bends C₄H₄O₄ groups"}, {"frequency_cm-1": 1405, "symmetry": "B (⊥ b)", "relative_intensity": 16, "raman_active": true, "kinetic_energy": "H 69%, C 23%", "motion": "bends C₄H₄O₄ groups"}, {"frequency_cm-1": 1409, "symmetry": "A (∥ b)", "relative_intensity": 9, "raman_active": true, "kinetic_energy": "H 86%", "motion": "bends C₄H₄O₄ groups"}, {"frequency_cm-1": 1462, "symmetry": "B (⊥ b)", "relative_intensity": 36, "raman_active": true, "kinetic_energy": "C 50%, H 30%, O 19%"}, {"frequency_cm-1": 1465, "symmetry": "A (∥ b)", "relative_intensity": 11, "raman_active": true, "kinetic_energy": "C 64%, O 31%", "motion": "stretches C–O symmetrically"}, {"frequency_cm-1": 1548, "symmetry": "B (⊥ b)", "relative_intensity": 100, "raman_active": true, "kinetic_energy": "C 67%, O 24%", "motion": "stretches C–O antisymmetrically"}, {"frequency_cm-1": 1562, "symmetry": "A (∥ b)", "relative_intensity": 25, "raman_active": true, "kinetic_energy": "C 70%, O 25%", "motion": "stretches C–O antisymmetrically"}, {"frequency_cm-1": 3045, "symmetry": "B (⊥ b)", "relative_intensity": 0, "raman_active": true, "kinetic_energy": "H 94%", "motion": "stretches C–H"}, {"frequency_cm-1": 3051, "symmetry": "A (∥ b)", "relative_intensity": 0, "raman_active": true, "kinetic_energy": "H 94%", "motion": "stretches C–H symmetrically"}, {"frequency_cm-1": 3093, "symmetry": "A (∥ b)", "relative_intensity": 0, "raman_active": true, "kinetic_energy": "H 91%", "motion": "stretches C–H antisymmetrically"}, {"frequency_cm-1": 3106, "symmetry": "B (⊥ b)", "relative_intensity": 0, "raman_active": true, "kinetic_energy": "H 91%", "motion": "stretches C–H antisymmetrically"}]}, "ground_state": {"method": "r²SCAN", "program": "dft", "energy_above_hull_meV_per_atom": 102, "magnetic_order": "none"}, "notes_on_the_results": {"notes": ["The Born charges, as means over directions and each element's atoms, are 2.15 for Zn, 0.05 for H, 0.80 for C and −1.39 for O. A line's dipole needn't follow from the mean Born charges, since their principal values run from −0.37 to 2.96 for C and from −2.56 to −0.53 for O."]}, "run_times": {"this_property": ["r²SCAN DFPT Γ-point phonons, permittivity and Born charges with their ground state (13 atoms, 75 k-points, further k-points of its own for the field's response): 31 s on 16 vCPUs (Intel Xeon)."]}}